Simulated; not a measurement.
{"formula": "La2PdSb2", "space_group": "P6_3mc", "property": "band gap", "method": {"name": "HSE06, without phonons or spin–orbit coupling, but for the values that name the coupling", "program": "dft", "known_error": "In our tests HSE06 closed several narrow gaps, of up to 0.3 eV, and an optical one of 0.75 eV. A zero can also be false where the real crystal has a lower symmetry."}, "caution": "The crystal's structure or ground state is in some doubt; see the notes after the results.", "values": {"band_gap_eV": 0.0, "band_gap_with_spin_orbit_eV": 0.0}, "structure": {"cell": {"a": 4.62, "c": 15.713}, "sites": [["La", "2b", "1/3", "2/3", 0], ["La", "2b", "1/3", "2/3", 0.2598], ["Pd", "2a", 0, 0, 0.1252], ["Sb", "2a", 0, 0, 0.3805], ["Sb", "2b", "1/3", "2/3", 0.632]], "relaxed_in": "r²SCAN+rVV10", "starting_structure": "a calculated one, made by putting other elements into a structure from the Materials Project or the Crystallography Open Database and relaxing it with the learned potential PET-OMat"}, "ground_state": {"method": "r²SCAN+rVV10", "program": "dft", "energy_above_hull_meV_per_atom": 1, "band_gap_eV": 0.0, "band_gap_with_spin_orbit_eV": 0.0, "magnetic_order": "none"}, "notes_on_the_results": {"notes": ["The valence and conduction bands overlap, by at least 0.24 eV.", "When HSE06 is made self-consistent with spin–orbit coupling, any gap is still under 0.05 eV.", "The remaining notes are on the crystal's structure and ground state.", "The ground state's bands, in r²SCAN+rVV10, touch or overlap only slightly, and that functional can close a real gap."]}, "run_times": {"this_property": ["HSE06 single point with band energies (10 atoms, 72 k-points, bands at 1 k-point): 42 s on 16 vCPUs (AMD EPYC).", "HSE06+SOC single point with band energies (10 atoms, 72 k-points, bands at 1 k-point): 3.3 min on 32 vCPUs (AMD EPYC).", "Together these used 2.0 vCPU-hours."]}}